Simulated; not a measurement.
{"material": "P-6m2 NbN(10-10) on P-3m1 PtTe₂(0001)", "family": "joints between two conductors", "design": {"substrate": "PtTe2", "film": "NbN P-6m2", "fit": 1}, "method": "One abrupt interface between two stoichiometric slabs in vacuum, at 0 K, with the film strained to the substrate. Indices are on the axes of each space group's standard setting. Each crystal was relaxed beforehand in r²SCAN+rVV10 in VASP. The learned potential PET-MAD ranked its faces and endings, and with D3 chose the arrangement, and but for magnetic metals and some other magnets set the film's thinning and inner displacements and each slab's far face, which DFT holds as they are. r²SCAN+rVV10 in our DFT code (PAW, 480 eV, dipole correction) relaxed up to 6 Å on each side of the interface, and the same atoms of each slab alone, for up to three pairs of endings. The values are those of the pair with the highest work of separation less the cost of its two cuts, which is the potential's less what the bare slabs gain in DFT.", "check_against_measurements": {"summary": "The works were compared with published values for 30 pairs. The 6 pairs of solid elements, whose values rest on estimated surface energies, were 0.27 J/m² off (root mean square), but the 24 of a metal on a carbide, nitride or boride, mostly measured as liquid drops and then raised by 28% (the median by which the solid metals' calculated surface energies exceed their liquids' measured surface tensions), were 1.3 J/m² too high on average, and their differences hardly beat predicting none (1.15 against 1.26 J/m²). The work functions of 41 faces, nearly all of elements, were 0.31 eV off, and 0.11 eV too low on average. Works between other compounds, and the distance, are unchecked. About a fifth of the library was added after this comparison: most of its magnets, ordered alloys and semimetals, every crystal of over 24 atoms, and those with Pr, Nd or a noble gas.", "properties": {"work of separation": {"bar": "missed, with an error in a change of 1.18 J/m², against a bar of 0.45 and 1.44 for predicting no change", "least_change_taken_as_resolved": "1.45 J/m²"}, "contact potential": {"bar": "missed, with an error in a change of 0.41 eV, against a bar of 0.30 and 0.82 for predicting no change", "least_change_taken_as_resolved": "0.45 eV"}}}, "warnings": ["Nothing tests how far the two crystals would react in time, or whether this interface could be grown. Other faces, endings or oxygen contents can give very different values."], "substrate": {"formula": "PtTe2", "space_group": "P-3m1", "lattice_lengths_A": [4.042, 4.042, 5.304], "face": "(0001)", "cells_in_the_ending": 1, "outer_planes_before_relaxing": "Te, Pt at 1.4 Å, Te at 2.7 Å", "on_the_relaxed_bare_face": "each element's outermost atom lies at a depth of 0.0 Å for Te and 1.4 Å for Pt", "bare_work_function_eV": 4.49}, "film": {"formula": "NbN", "space_group": "P-6m2", "lattice_lengths_A": [2.948, 2.948, 2.873], "face": "(10-10)", "cells_in_the_ending": 1, "outer_planes_before_relaxing": "N, Nb at 0.9 Å, N at 2.6 Å", "on_the_relaxed_bare_face": "each element's outermost atom lies at a depth of 0.0 Å for N and 0.6 Å for Nb", "note": "The lattice lengths are the unstrained crystal's, and the bare levels the strained film's.", "bare_work_function_eV": 5.56}, "fit": "5 cells of NbN(10-10) on 3 of PtTe₂(0001), with [1-213] along [11-20], in 42.5 Å² and 77 atoms; the film is strained by +2.5% and −2.2% in the plane and +0.1% along its normal", "values": {"work_of_separation_J_per_m2": 0.5, "shortest_distance_across_A": 3.01, "contact_potential_eV": 1.07}, "standard_errors": {}, "definitions": {"work_of_separation_J_per_m2": "The energy to part the interface into two relaxed slabs, with the film still strained.", "shortest_distance_across_A": "The shortest distance between an atom of the substrate and one of the film.", "contact_potential_eV": "The film's work function less the substrate's, on the bare faces that join."}, "search": ["the learned potential PET-MAD, with D3's dispersion, relaxed 32 placings, and has a work of separation of 0.46 J/m² for this one", "PtTe₂ ends, before relaxing and in one cell of its face, in Te, Pt at 1.4 Å, Te at 2.7 Å", "NbN ends, before relaxing and in one cell of its face, in N, Nb at 0.9 Å, N at 2.6 Å"], "other_endings": [], "bonding": "shortest distance across 3.01 Å (N–Te, the film's atom first); contacts within 1.17 times their covalent radii and 0.7 Å of both atoms' shortest: Nb–Te 2.4 per nm² at 3.51 Å", "structure": {"cell_A": [[4.042, 0.0, 0.0], [-2.021, 10.503, 0.0], [0.0, 0.0, 40.32]], "symbols": "Te Pt Te Te Pt Te Te Pt Te Te Pt Te Te Pt Te Te Pt Te Te Pt Te Te Pt Te Te Pt Te Nb N Nb N Nb N Nb N Nb N Nb N Nb N Nb N Nb N Nb N Nb N Nb N Nb N Nb N Nb N Nb N Nb N Nb N Nb N Nb N Nb N Nb N Nb N Nb N Nb N", "substrate_atoms": 27, "positions_from_the_learned_potential_A": [[2.02, 1.16, 6.56], [2.02, 10.5, 7.94], [-0.0, 2.33, 9.3], [2.02, 1.17, 11.95], [0.0, 0.0, 13.32], [-0.0, 2.33, 14.68], [2.02, 1.18, 17.34], [-2.02, 10.5, 18.67], [0.01, 2.28, 20.06], [-0.0, 4.66, 6.56], [2.02, 3.5, 7.94], [2.02, 5.83, 9.3], [-0.0, 4.67, 11.95], [2.02, 3.5, 13.32], [2.02, 5.83, 14.68], [0.0, 4.65, 17.35], [2.03, 3.5, 18.73], [2.03, 5.91, 20.03], [2.02, 8.16, 6.56], [-0.0, 7.0, 7.94], [-0.0, 9.33, 9.3], [2.02, 8.17, 11.95], [-0.0, 7.0, 13.32], [-0.0, 9.34, 14.68], [2.02, 8.17, 17.28], [0.0, 7.01, 18.64], [0.0, 9.32, 20.03], [-0.02, 0.9, 33.76], [-0.02, 2.99, 32.91], [3.01, 1.94, 31.23], [3.01, 4.04, 30.36], [-0.02, 0.89, 28.67], [-0.02, 2.99, 27.81], [3.02, 1.93, 26.11], [3.02, 4.04, 25.27], [2.0, 2.98, 23.54], [-0.02, 3.01, 22.9], [-0.02, 5.1, 33.76], [-0.02, 7.19, 32.91], [-1.03, 6.14, 31.23], [-1.03, 8.24, 30.36], [-0.02, 5.09, 28.67], [-0.02, 7.19, 27.81], [-1.03, 6.14, 26.11], [-1.03, 8.24, 25.24], [2.0, 7.19, 23.5], [-0.02, 7.16, 22.85], [2.0, 3.0, 33.76], [2.0, 5.09, 32.91], [0.99, 4.04, 31.23], [0.99, 6.14, 30.36], [2.0, 2.99, 28.67], [2.0, 5.09, 27.81], [0.99, 4.04, 26.12], [0.99, 6.14, 25.26], [-0.02, 5.1, 23.53], [2.0, 5.06, 22.9], [-0.02, 9.3, 33.76], [2.0, 0.89, 32.91], [-1.03, 10.34, 31.23], [0.99, 1.94, 30.36], [-0.02, 9.29, 28.67], [2.0, 0.89, 27.81], [-1.03, 10.33, 26.1], [1.0, 1.93, 25.26], [-0.02, 0.88, 23.5], [2.01, 0.91, 22.85], [2.0, 7.2, 33.76], [2.0, 9.29, 32.91], [0.99, 8.24, 31.23], [0.99, 10.34, 30.36], [2.0, 7.19, 28.67], [2.0, 9.29, 27.81], [0.99, 8.24, 26.09], [1.0, 10.34, 25.24], [-0.02, 9.28, 23.46], [2.0, 9.29, 22.84]], "relaxed_positions_A": [[2.02, 1.16, 6.56], [2.02, 10.5, 7.94], [-0.0, 2.33, 9.3], [2.02, 1.17, 11.95], [0.0, 0.0, 13.32], [0.0, 2.33, 14.68], [2.01, 1.15, 17.28], [-2.03, 10.47, 18.58], [-0.01, 2.28, 19.99], [-0.0, 4.66, 6.56], [2.02, 3.5, 7.94], [2.02, 5.83, 9.3], [0.0, 4.67, 11.95], [2.02, 3.5, 13.32], [2.02, 5.83, 14.68], [-0.01, 4.63, 17.27], [2.01, 3.48, 18.62], [2.01, 5.86, 19.95], [2.02, 8.16, 6.56], [-0.0, 7.0, 7.94], [-0.0, 9.33, 9.3], [2.02, 8.17, 11.95], [0.0, 7.0, 13.32], [0.0, 9.34, 14.68], [2.01, 8.15, 17.2], [-0.01, 6.99, 18.54], [-0.01, 9.29, 19.96], [-0.02, 0.9, 33.76], [-0.02, 2.99, 32.91], [3.01, 1.94, 31.23], [3.01, 4.04, 30.37], [-0.02, 0.89, 28.67], [-0.02, 2.99, 27.81], [3.01, 1.93, 26.1], [3.01, 4.04, 25.27], [2.0, 2.99, 23.52], [-0.02, 3.01, 22.91], [-0.02, 5.1, 33.76], [-0.02, 7.19, 32.91], [-1.03, 6.14, 31.23], [-1.04, 8.24, 30.37], [-0.02, 5.09, 28.67], [-0.02, 7.19, 27.81], [-1.03, 6.14, 26.11], [-1.03, 8.24, 25.25], [2.0, 7.19, 23.51], [-0.02, 7.17, 22.88], [2.0, 3.0, 33.76], [2.0, 5.09, 32.91], [0.99, 4.04, 31.23], [0.99, 6.14, 30.37], [2.0, 2.99, 28.67], [2.0, 5.09, 27.81], [0.99, 4.04, 26.11], [0.99, 6.14, 25.26], [-0.02, 5.09, 23.53], [2.0, 5.07, 22.92], [-0.02, 9.3, 33.76], [2.0, 0.89, 32.91], [-1.03, 10.34, 31.23], [0.99, 1.94, 30.37], [-0.02, 9.29, 28.67], [2.0, 0.89, 27.81], [-1.03, 10.34, 26.1], [0.99, 1.93, 25.26], [-0.02, 0.88, 23.51], [2.01, 0.91, 22.88], [2.0, 7.2, 33.76], [2.0, 9.29, 32.91], [0.99, 8.24, 31.23], [0.99, 10.34, 30.37], [2.0, 7.19, 28.67], [2.0, 9.29, 27.81], [0.99, 8.24, 26.1], [0.99, 10.34, 25.24], [-0.02, 9.28, 23.47], [2.0, 9.29, 22.88]], "largest_force_eV_per_A": 0.016}, "run_times": ["structure search with the learned potential PET-MAD and D3 (77 atoms): 76 s on 16 vCPUs (AMD EPYC).", "r²SCAN+rVV10 relaxation of a slab in our DFT code, 3 runs (27 to 77 atoms): 43 to 158 s each on 16 vCPUs (Intel Xeon).", "r²SCAN+rVV10 single point of a slab in our DFT code, 3 runs (27 to 77 atoms): 45 to 188 s each on 16 vCPUs (Intel Xeon)."]}